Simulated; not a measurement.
{"formula": "EuZnSi", "space_group": "P6_3/mmc", "property": "orbital make-up of the electronic states", "method": {"name": "r²SCAN, with Löwdin's projections of the states", "program": "our DFT code", "known_error": "In our tests on 61 crystals, our DFT code and VASP agreed within 0.05 eV on a centre and 1 point on a share nine times in ten, but another choice of orbitals often changes a share by 10 to 60% of itself, and typically moves a centre by 0.1 eV, or by 0.3 for an early metal's d and 0.7 for a metal's p."}, "notes": ["Our DFT code projects the states on free atoms' orbitals, made orthogonal by Löwdin's method, and our own script averages over energy, so counts and shares are approximate.", "A shell's centre is the mean energy of the middle 80% of its filled states, over all its element's atoms, and its marks are the means around their 10% and 90% points. Its count includes its share of the bonds, so a formally empty shell has one too.", "In our tests against measurement (in arXiv:1505.05245 and arXiv:2007.11150), r²SCAN put the d states of Zn and Cd 1.6 to 3.2 eV too high.", "Energies are from the Fermi level, and states are counted down to −12 eV, or −17 for Eu 5d, Zn 3d and Si 3p. A shell may have gaps between its marks, so its centre is a mean and needn't be a level. Weight in a distant band can pull a mark far out, and the centre too.", "Densities of states are of both spins, and are converged to about 5%, except beside narrow peaks and in dips. Those at the Fermi level are averaged over about 0.1 eV, so beside a steep edge they take in its tail.", "The rest of the states lies in shells that aren't named, such as most elements' outer s, or in no orbital, as between the atoms. Most metals' empty p shells aren't projected on, so their neighbours' counts and shares take in part of that weight.", "The d shell of Eu is wide enough to take in part of the neighbours' states, so its weight in the filled states and at the Fermi level can be too high.", "These states are calculated without spin–orbit coupling, which would split Eu 4f.", "The remaining notes are on the crystal's structure and ground state.", "r²SCAN puts Eu's filled 4f levels too high, which narrows the gap of a compound of divalent Eu or closes it, and its volume can be 5% too small.", "r²SCAN can choose the wrong magnetic order in a metal."], "caution": "The crystal's structure or ground state is in some doubt; see the notes after the results.", "structure": {"cell": {"a": 4.208, "c": 8.608}, "sites": [["Eu", "2a", 0, 0, 0], ["Zn", "2c", "1/3", "2/3", 0.25], ["Si", "2d", "1/3", "2/3", 0.75]], "relaxed_in": "r²SCAN", "starting_structure": "a measured one from the Crystallography Open Database"}, "values": {"filled_shells": {"Eu 5d": {"electrons_per_atom": 1.8, "centre_eV": -2.83, "lower_mark_eV": -7.9, "upper_mark_eV": -0.4}, "Eu 4f": {"electrons_per_atom": 6.8, "centre_eV": -0.31, "lower_mark_eV": -0.4, "upper_mark_eV": -0.2}, "Zn 3d": {"electrons_per_atom": 9.9, "centre_eV": -7.5, "lower_mark_eV": -7.9, "upper_mark_eV": -7.1}, "Si 3p": {"electrons_per_atom": 3.5, "centre_eV": -2.13, "lower_mark_eV": -5.2, "upper_mark_eV": -0.8}}, "states_at_the_fermi_level_per_eV_per_atom": 0.65, "mean_states_per_eV_per_atom_in_ranges_from_the_fermi_level": {"−1.5 to 0 eV": 2.03, "−0.3 to 0 eV": 3.65, "0 to 0.3 eV": 0.4, "0 to 1.5 eV": 0.38}, "shares_at_the_fermi_level_percent": {"Eu 4f": 61, "Eu 5d": 23, "Si 3p": 11, "the rest": 6}, "states_at_the_fermi_level_per_eV_per_atom_of_its_element": {"Eu 5d": 0.44, "Eu 4f": 1.17, "Zn 3d": 0.009, "Si 3p": 0.21}}, "ground_state": {"method": "r²SCAN", "program": "our DFT code", "energy_above_hull_meV_per_atom": 0, "magnetic_order": "ferromagnetic"}, "notes_on_the_results": {"notes": ["Within 1.5 eV of the Fermi level the density of states, per eV and atom and averaged over about 0.1 eV, is highest (8.02) at −0.30 eV. It stays above half of that from −0.42 to −0.18 eV. Within 1.5 eV of the Fermi level it is lowest (0.21) at the upper end of that range.", "The remaining notes are on the crystal's structure and ground state.", "Learned potentials relaxed some other structures of this formula and put them higher, and DFT didn't calculate them, so one may still be lower."]}, "run_times": {"this_property": ["Our DFT code, r²SCAN single point with density of states (6 atoms, 400 k-points, 2,592-point k-mesh for the density of states, spin-polarised): 21 s on 16 vCPUs (AMD EPYC)."]}}